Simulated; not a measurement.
{"formula": "YScZnAl", "space_group": "F-43m", "property": "vacancy", "of": {"defect": "Y vacancy", "charge": 0}, "method": {"name": "r²SCAN supercell, relaxed in a fixed cell", "program": "dft", "known_error": "In 25 pure metals the vacancy's energy was 0.3 eV from the measured one on average and up to 1.1 eV off; no alloy or metallic compound was checked, and of magnetic compounds only two oxides, whose O vacancies were 0.3 and 0.9 eV too high."}, "notes": ["It is in a supercell of 48 atoms that repeats every 9.8 Å.", "In the compound the chemical potential of Y is at most its element's, and wherever it is lower, the vacancy costs less by as much."], "caution": "Some of these results are doubtful; see the notes after them.", "values": {"formation_energy_with_its_atom_put_in_its_element_eV": 1.62, "the_same_with_no_atom_moved_eV": 2.71, "element_as": "hcp Y (space group P6_3/mmc, ferromagnetic in r²SCAN, unlike the real metal; the moments lower that metal by about 40 meV per Y atom)", "change_of_net_moment_muB": 0.0}, "structure": {"cell": {"a": 6.954}, "sites": [["Y", "4a", 0, 0, 0], ["Sc", "4b", 0.5, 0.5, 0.5], ["Zn", "4c", 0.25, 0.25, 0.25], ["Al", "4d", 0.75, 0.75, 0.75]], "relaxed_in": "r²SCAN", "starting_structure": "a calculated one from the Alexandria database"}, "ground_state": {"method": "r²SCAN", "program": "dft", "energy_above_hull_meV_per_atom": 24, "magnetic_order": "none"}, "notes_on_the_results": {"notes": ["The energy with no atom moved is rough, since it adds the gain by relaxing as found on the relaxation's coarser k-points.", "Relaxing moves the nearest atoms: 4 Zn by 0.63 Å inwards on average; 4 Al by 0.47 Å inwards; 6 Sc by 0.09 Å outwards. The distances that shorten by 0.4 Å or more, to under 3.6 Å, are 12 Al–Zn from 3.48 to 2.85 Å.", "The final run's finer k-points raised the vacancy's energy by 0.16 eV, which is included. One Sc lies 7.8 Å away, about as far as the supercell reaches, yet its bond to one Y, which is 4.9 Å from the defect, goes from 3.48 to 3.63 Å. So the distortion may be that of the defect and its copies together, and a lone one's may differ. A learned potential (PET-OMat) gave DFT its first guess, and found no other low minimum by pushing the atoms around this vacancy. From the undistorted crystal, DFT reached the same energy."]}, "run_times": {"this_property": ["The learned potential PET-OMat, relaxations of a supercell with a vacancy (47 atoms, 1 defect position): 22 s on 16 vCPUs (Intel Xeon).", "r²SCAN relaxation in a fixed cell, 3 runs (18 k-points): from 25 s (48 atoms, 4 steps) to 51 s (47 atoms, 8 steps) on 16 vCPUs (AMD EPYC), summing to 1.8 min.", "r²SCAN single point, 6 runs (47 atoms): from 21 s (18 k-points) to 1.7 min (144 k-points) on 16 vCPUs (AMD EPYC), summing to 7.8 min.", "r²SCAN single point, 2 runs (4 atoms): 3 s (6×6×6 k-mesh) and 5 s (12×12×12 k-mesh) on 4 vCPUs (AMD EPYC).", "Together these used 2.6 vCPU-hours.", "Its runs, timed or not, include those on the perfect crystal, but not any shared ones behind its element's energy."]}}